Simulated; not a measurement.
{"formula": "ZrAu3Zn2", "space_group": "P-3m1", "property": "optical response and colour of a metal", "method": {"name": "r²SCAN", "program": "dft", "known_error": "In our tests on 21 metals, its reflectance near 633 nm missed the measured one by 4 percentage points in the median, but by 19 to 28 in copper, TiN and AuAl₂, and in an earlier test by 38 in VN."}, "notes": ["The spectrum is that of independent particles, without local fields or spin–orbit coupling. The free electrons' damping isn't calculated, but taken as 0.1 eV. The transitions between bands are smeared by 0.1 eV, and their lifetimes, which would smooth peaks and dips, are left out.", "A reflectance is a flat surface's at normal incidence, and the colour is that of its mirror reflection in daylight. They and ε are means over polarisations. The film is free-standing and has that mean ε, and the sunlight is AM1.5G. The sphere is far smaller than the wavelength, and a value for a range is a mean over photon energy.", "r²SCAN puts the filled d bands of Au too high, so any transitions from them begin too low, in a true metal by some tenths of an eV.", "The lowest plasmon is taken as the first energy at which ε₁ rises through zero with an ε₂ under 2, or under 5 if that zero is sharp. The strongest peak of energy loss can lie far higher. Over 8 eV ε₁ often grazes zero, so the plasmon can be many eV wide, and another zero could have counted. Its energy hasn't been tested against measurement."], "structure": {"cell": {"a": 4.539, "c": 11.547}, "sites": [["Zr", "2d", "1/3", "2/3", 0.1739], ["Au", "2c", 0, 0, 0.2737], ["Au", "2d", "1/3", "2/3", 0.4279], ["Au", "2d", "1/3", "2/3", 0.928], ["Zn", "1a", 0, 0, 0], ["Zn", "1b", 0, 0, 0.5], ["Zn", "2d", "1/3", "2/3", 0.6731]], "relaxed_in": "r²SCAN", "starting_structure": "a calculated one from the Alexandria database"}, "values": {"unscreened_plasma_energy_of_free_electrons_eV": 4.18, "least_unscreened_plasma_energy_over_polarisations_eV": 3.71, "polarisation_of_plasmon_and_onset": "across c", "lowest_plasmon_eV": 12.21, "interband_onset_eV": null, "reflectance_percent": {"450 nm": 53, "550 nm": 58, "633 nm": 58, "650 nm": 59}, "permittivity_at_633_nm": {"ε1": -5.2, "ε2": 18}, "interband_ε2": {"0.5 eV": 107, "0.75 eV": 59, "1 eV": 49, "1.25 eV": 32, "1.5 eV": 26, "2 eV": 18, "3 eV": 13, "5 eV": 7.9}, "plasmonic_quality_−ε1/ε2_at_633_nm": 0.29, "colour_CIELAB": {"L*": 81, "a*": -2, "b*": 5, "C*": 5}, "sunlight_absorbed_by_an_opaque_piece_percent": 35, "daylight_through_a_10_nm_film_percent": 25, "width_of_hyperbolic_range_eV": 0.0, "absorption_of_a_small_sphere_in_water_um2_per_um3": {"400 to 700 nm": 17, "700 to 1350 nm": 4.6}, "mean_interband_ε2_from_800_to_2500_nm": 49}, "ground_state": {"method": "r²SCAN", "program": "dft", "energy_above_hull_meV_per_atom": 29, "magnetic_order": "none"}, "notes_on_the_results": {"notes": ["The free electrons' plasma energy is 4.18 eV (4.4 across c and 3.7 along c). The plasmon is given for light polarised across c, where the crystal conducts best. With the transitions between bands, the lowest plasmon lies at 12.21 eV, where that polarisation's ε₁ rises through zero and ε₂, with the free electrons' part, is 1.5.", "For light polarised across c, the ε₂ of the transitions between bands is already over 1 at 0.3 eV, the lowest energy that is looked at, so no onset is given. A clear window, in which it stays under 1 just above the plasmon, is looked for only where the plasmon lies under 5 eV.", "At 633 nm, by axis, ε is −0.72 + 17i across c and −14 + 19i along c. Depending on the polarisation, it reflects 52% across c and 70% along c, a contrast of 18 points.", "The absorption of a small sphere of it in water has no strong, clear peak between 0.5 and 5 eV, but rises to 64 μm² per μm³ by 5 eV. The sphere's plasmon needs ε₁ near −3.5 and a small ε₂.", "From 4.48 eV to 4.77 eV, ε₁ is negative for one polarisation and positive for another. But to count as hyperbolic it has to be larger in size than ε₂ in both, and no such range is 0.05 eV wide. Within that stretch it comes nearest at 4.64 eV, where ε is −1.1 + 7.7i across c and 0.52 + 8.0i along c."]}, "run_times": {"this_property": ["r²SCAN single point with independent-particle optics (12 atoms, 400 k-points, 167 bands, k·p interpolation between the k-points): 1.9 min on 4 vCPUs (AMD EPYC)."]}}